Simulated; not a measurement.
{"formula": "TiSn9O20", "space_group": "C2/m", "property": "point defect", "of": {"defect": "Ti on Sn's site", "site": ["Sn", "4i", 0.1976, 0, 0.1988]}, "method": {"name": "HSE06 supercell at one k-point, with the atoms held where r²SCAN left them after a search in PBEsol, and corrected for its size", "program": "VASP 6.6.1, with our DFT code for the band gap and the permittivities, and pydefect 0.10.1 for the correction", "known_error": "This sort of defect wasn't checked systematically, but donors' levels deeper than 0.1 eV were 0.3 eV from measured ones on average, and anion vacancies' 0.5 eV."}, "notes": ["But for a few atoms, the crystal's cell is nearly 5 copies of a smaller one. The smaller cell's bands and phonon branches are folded into this one's zone, so a gap may be direct, or a state or mode lie at Γ, only by that folding.", "An electron that might trap itself beside it wasn't sought.", "The remaining notes are on the crystal's structure and ground state.", "The gap in r²SCAN is typically 20 to 30% too narrow, by our tests."], "caution": "Some of these results are doubtful; see the notes after them.", "values": {"stable_charges": null, "transition_levels": null}, "structure": {"cell": {"a": 14.379, "b": 6.705, "c": 7.425, "beta": 92.48}, "sites": [["Ti", "2a", 0, 0, 0], ["Sn", "2c", 0, 0, 0.5], ["Sn", "4i", 0.1976, 0, 0.1988], ["Sn", "4i", 0.1994, 0, 0.7015], ["Sn", "4i", 0.3992, 0, 0.4013], ["Sn", "4i", 0.4012, 0, 0.9022], ["O", "4g", 0, 0.2987, 0], ["O", "4i", 0.0565, 0, 0.2469], ["O", "4i", 0.1329, 0, 0.9428], ["O", "4i", 0.2599, 0, 0.4554], ["O", "4i", 0.338, 0, 0.1451], ["O", "4i", 0.4618, 0, 0.6567], ["O", "8j", 0.1009, 0.1946, 0.5952], ["O", "8j", 0.1999, 0.3056, 0.1976]], "relaxed_in": "r²SCAN", "starting_structure": "a calculated one from the Materials Project"}, "ground_state": {"method": "r²SCAN", "program": "our DFT code", "energy_above_hull_meV_per_atom": 11, "magnetic_order": "none"}, "notes_on_the_results": {"notes": ["Charges from +2 to −2 were calculated, in a supercell of 90 atoms whose images lie 10.0 Å apart. There, at one mean-value k-point, away from Γ, VASP relaxed 19 defect structures with PBEsol, and then, with r²SCAN, the best at each charge that the defect held. A relaxation stops, often at its first step in the second functional, once it is predicted to gain under 4 meV more in the first or 8 meV in the second, and that gain is counted. One that runs out of steps may have up to 50 meV left. The size correction (after Kumagai and Oba) uses a static permittivity of 12.7 to 17.0 by axis. Of three sites it is on the one that is lowest at a charge of 0, by 0.09 and 0.10 eV in PBEsol. Its other charges were started only there, and on another site its levels may differ. Of the five sites that Sn has, only three were calculated.", "VASP then ran HSE06 on four of the defect's structures and on the perfect cell, with the atoms held. Those are the states that were stable in r²SCAN or might become so, with any other spin that lay lowest in PBEsol but that neither of the two could hold, and the hybrid hasn't tested any other charge. The valence-band top is the perfect cell's highest level, moved by r²SCAN's step from its k-point to the true top, and the gap of 3.3 eV is HSE06's by our DFT code. These values leave out spin–orbit coupling, which hardly changes the ground state's gap.", "Its levels in HSE06 aren't settled, since the study in r²SCAN, with self-interaction taken out, traps a hole on it, and the hybrid binds it less than that study does, and by under 0.6 eV if at all, on a structure from that study.", "Counting from the valence-band top, the study from r²SCAN's energies, in the same gap, has (+1/0) at 0.44 eV. That study's energy at a charge of +1 isn't plain r²SCAN's, whose self-interaction tends to spread a carrier. The trapped hole's energy is taken from its orbital, as calculated in the same structure without that carrier. Not all of that study's levels are settled.", "These further numbers aren't settled. By HSE06's own states, at +2, +1, 0 and −1, (+2/+1) lies 0.18 eV above the valence-band top, and (+1/0) lies 0.24 eV above the valence-band top."]}, "run_times": {"this_property": ["Our DFT code, r²SCAN single point (30 atoms, 36 k-points): 18 s on 4 vCPUs (Intel Xeon).", "Our DFT code, HSE06 single point (30 atoms, 36 k-points): 89 s on 16 vCPUs (AMD EPYC).", "Our DFT code, r²SCAN single point with band energies (30 atoms, 50 k-points, bands at 4 k-points): 29 s on 4 vCPUs (Intel Xeon Platinum 8488C).", "Our DFT code, r²SCAN DFPT Γ-point phonons, permittivity and Born charges with their ground state (30 atoms, 48 k-points, further k-points of its own for the field's response): 3.4 min on 16 vCPUs (AMD EPYC).", "pydefect, finite-size charge corrections, 23 runs: 2 to 4 s each on 4 vCPUs, summing to 69 s.", "Its runs, timed or not, include those on the perfect crystal, and the semilocal search for the defect's structures."]}}